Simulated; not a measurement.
{"formula": "C5H3N3", "space_group": "P2_12_12_1", "property": "refractive index and optical absorption", "method": {"name": "r²SCAN+rVV10 by independent particles, moved to HSE06's gap, without excitons, local fields, phonons or spin–orbit coupling", "program": "dft", "known_error": "In our tests on three crystals of molecules or rare-gas atoms the refractive index was 6 to 9% too high, partly because their relaxed cells are denser than the measured ones."}, "notes": ["Local fields, which are strong in a molecule or a molecular ion, would lower the index most along its bonds, and can halve the birefringence.", "The onsets rest on HSE06's gap, which is too narrow in such crystals, and leave out excitons, which lower a real edge and so take back much of that error, or reverse it. In our two tests, that gap lay 0.3 and 0.4 eV above the measured edge of absorption.", "The remaining notes are on the crystal's structure and ground state.", "In a crystal of molecules, the gap in r²SCAN+rVV10 was typically 35 to 45% narrower than by G₀W₀ in our tests."], "caution": "The crystal's structure or ground state is in some doubt; see the notes after the results.", "values": {"refractive_index_at_long_wavelengths": 1.77, "electronic_permittivity": 3.12, "refractive_index_at_589_nm": 1.81, "refractive_index_at_589_nm_by_polarisation": {"along a": 1.6, "along b": 2.05, "along c": 1.75}, "birefringence_at_long_wavelengths": 0.414, "birefringence_at_589_nm": 0.45, "abbe_number": 27, "onset_of_direct_absorption_at_1_per_μm_eV": 4.79, "onset_above_band_gap_eV": 0.06, "onset_of_direct_absorption_at_10_per_μm_eV": 4.97, "direct_absorption_at_589_nm_per_μm": 0, "efficiency_of_an_ideal_solar_cell_0.5_μm_thick_by_direct_absorption_percent": 0.0}, "structure": {"cell": {"a": 3.696, "b": 8.033, "c": 15.639}, "sites": [["C", "4a", 0.0474, 0.0846, 0.4002], ["C", "4a", 0.0533, 0.5278, 0.4178], ["C", "4a", 0.1163, 0.258, 0.3821], ["C", "4a", 0.1463, 0.5541, 0.7909], ["C", "4a", 0.2363, 0.5733, 0.3439], ["H", "4a", -0.0469, 0.6205, 0.4623], ["H", "4a", -0.0001, 0.5275, 0.7323], ["H", "4a", 0.214, 0.2977, 0.8285], ["N", "4a", -0.0094, 0.9444, 0.4094], ["N", "4a", -0.0087, 0.3689, 0.4378], ["N", "4a", 0.2052, 0.7143, 0.8092]], "relaxed_in": "r²SCAN+rVV10", "starting_structure": "a measured one from the Crystallography Open Database"}, "ground_state": {"method": "r²SCAN+rVV10", "program": "dft", "energy_above_hull_meV_per_atom": 335, "magnetic_order": "none"}, "notes_on_the_results": {"notes": ["Every transition is moved up by 1.23 eV, which makes the least direct gap 4.73 eV, as in HSE06. That is also its band gap.", "The transition across r²SCAN+rVV10's least direct gap, at Γ, is forbidden or nearly so: its Kane energy 2|p|²/m is under 0.01 eV. The first transition at that point whose mean Kane energy is 1 eV or more lies 0.65 eV higher.", "The polarisations' onsets lie close together: their spread, from where one reaches 1 per μm to where all do, is 0.06 eV.", "Up to 12 eV, the mean ε₂, smoothed by 0.1 eV, has 8 peaks, of which the lowest in energy and the most prominent are 0.79 at 5.0 eV, 5.9 at 6.1 eV, 3.5 at 7.4 eV and 3.3 at 9.9 eV.", "The remaining notes are on the crystal's structure and ground state.", "Its volume ends 10% smaller and its cell's a ends 7% shorter than in the measured structure from which it began. The calculation leaves out thermal and zero-point expansion."]}, "run_times": {"this_property": ["HSE06 single point with band energies (44 atoms, 18 k-points, bands at 9 k-points): 41 s on 16 vCPUs (AMD EPYC).", "r²SCAN+rVV10 single point with independent-particle optics (44 atoms, 36 k-points, 18-point k-mesh for the optics, 186 bands, k·p interpolation between the k-points): 28 s on 16 vCPUs (AMD EPYC).", "r²SCAN+rVV10 single point with independent-particle optics (44 atoms, 36 k-points, 1 k-point for the optics, 63 empty bands): 24 s on 16 vCPUs (AMD EPYC).", "Together these used 25 vCPU-minutes."]}}